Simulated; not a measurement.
{"formula": "Ce3ThPu2P6", "space_group": "C2/m", "property": "band gap", "method": {"name": "HSE06, without phonons or spin–orbit coupling", "program": "dft", "known_error": "In our tests HSE06 closed several narrow gaps, of up to 0.3 eV, and an optical one of 0.75 eV. A zero can also be false where the real crystal has a lower symmetry."}, "notes": ["The run keeps the crystal's symmetry, so it could miss a gap that needs orbitals or charges to order.", "The remaining notes are on the crystal's structure and ground state.", "r²SCAN leaves the 4f electron of trivalent Ce at the Fermi level, which can make an insulator a metal. A partly filled 4f shell has several states in r²SCAN, and a calculation can end in one that is up to 0.1 eV per atom above the lowest.", "A partly filled 5f shell has several states in r²SCAN, and a calculation can end in one that is up to 0.1 eV per atom above the lowest, with another gap and another ranking of the magnetic orders. In our tests, r²SCAN's volumes for metals with moments on plutonium ran from 6% too small to 10% too large.", "The ground state's moments on plutonium are the spins alone, without the orbital moments that spin–orbit coupling brings. The real moments on plutonium, and their order, may be quite different, and in many such metals they vanish.", "DFT can miss strong correlation in the 5f bands of plutonium, so the real states at the Fermi level may be quite different.", "r²SCAN can give a metal moments that are too large, or that the real one lacks, and can choose the wrong order."], "caution": "The crystal's structure or ground state is in some doubt; see the notes after the results.", "structure": {"cell": {"a": 7.189, "b": 12.459, "c": 7.204, "beta": 109.41}, "sites": [["Ce", "2a", 0, 0, 0], ["Ce", "4g", 0, 0.3328, 0], ["Th", "2d", 0, 0.5, 0.5], ["Pu", "4h", 0, 0.1666, 0.5], ["P", "4i", 0.2475, 0, 0.7443], ["P", "8j", 0.2518, 0.1669, 0.2554]], "relaxed_in": "r²SCAN", "starting_structure": "a calculated one from the Alexandria database"}, "values": {"band_gap_eV": 0.0}, "ground_state": {"method": "r²SCAN", "program": "dft", "energy_above_hull_meV_per_atom": 9, "band_gap_eV": 0.0, "band_gap_with_spin_orbit_eV": 0.0, "magnetic_order": "antiferromagnetic"}, "notes_on_the_results": {"notes": ["The remaining notes are on the crystal's structure and ground state.", "In its magnetic order, a distortion shifts atoms by up to 0.01 Å, which is averaged out in the structure that is given.", "Spin–orbit coupling takes the ground state's density of states at the Fermi level from 0.65 to 1.00 per eV per atom. So large a change may come from a sharp peak, and is then unreliable."]}, "run_times": {"this_property": ["HSE06 single point with band energies (24 atoms, 30 k-points, bands at 9 k-points, spin-polarised): 5.7 h on 32 vCPUs (AMD EPYC).", "PBEsol+U single point, with its SCF unconverged, 2 runs (24 atoms, 4 k-points, spin-polarised): 3.8 to 6.6 min each on 4 vCPUs (AMD EPYC).", "PBEsol+U single point, with its SCF unconverged (24 atoms, 4 k-points, spin-polarised): 12 min on 16 vCPUs (Intel Xeon).", "HSE06 single point, with its SCF unconverged, 2 runs (24 atoms, 30 k-points, spin-polarised): 3.6 to 5.1 min each on 32 vCPUs (AMD EPYC).", "PBEsol+U single point (24 atoms, 4 k-points, spin-polarised): 36 s on 4 vCPUs (AMD EPYC).", "HSE06 single point with band energies, with its SCF unconverged, 4 runs (24 atoms, 30 k-points, bands at 9 k-points, spin-polarised): 3.7 to 8.4 min each on 32 vCPUs (AMD EPYC), summing to 22 min.", "Together these used 203 vCPU-hours."]}}